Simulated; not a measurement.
{"formula": "BaPdSb3", "space_group": "Cmcm", "property": "relaxed structure and formation energy", "method": {"name": "r²SCAN+rVV10", "program": "dft"}, "notes": ["A learned potential took the relaxation's first steps, and DFT finished it. No distortion of lower symmetry was looked for, except any that an order of spins or orbitals brings, so the crystal may be unstable against one.", "The values with spin–orbit coupling rest on a further run, with no atom moved. All the others leave it out.", "The hull is built from a list of measured and predicted phases of these elements, in the same method. Most of those were relaxed by a learned potential and then loosely by DFT, which in a few left the potential's cell as it was.", "In our tests the cohesive energies of 22 transition metals missed by 0.4 eV per atom on average, and a compound carries its elements' errors in proportion.", "The states at the Fermi level are averaged over about 0.1 eV.", "A label such as Sb1 counts that element's sites, in the structure's order.", "The formation energy is relative to bcc Ba, fcc Pd (ferromagnetic in r²SCAN+rVV10, unlike the real metal; the moments lower that metal by about 10 meV per Pd atom) and rhombohedral Sb.", "Our list of phases has no other structure of this formula, so none was compared."], "values": {"formation_energy_eV_per_atom": -0.682, "energy_above_hull_meV_per_atom": 62, "cohesive_energy_eV_per_atom": 3.69, "band_gap_eV": 0.0, "states_at_fermi_level_per_eV_per_atom": 0.4, "unenhanced_sommerfeld_coefficient_mJ_per_K2_per_mol_of_atoms": 0.95, "density_g_per_cm3": 7.21, "volume_Å3_per_atom": 28.04, "magnetic_order": "none", "formation_energy_with_spin_orbit_eV_per_atom": -0.681, "band_gap_with_spin_orbit_eV": 0.0, "states_at_fermi_level_with_spin_orbit_per_eV_per_atom": 0.4, "dimensions_of_bonding": 3, "is_polar": false, "nearest_neighbours_Å": {"Pd–Sb": 2.7, "Ba–Sb": 3.64}, "neighbours": {"Ba": "13 Sb at 3.64 to 4.07 Å and 5 Pd (1 at 3.83, 2 at 3.93 and 2 at 4.01 Å)", "Pd": "5 Sb (1 at 2.70 and 4 at 2.71 Å) and 5 Ba (1 at 3.83, 2 at 3.93 and 2 at 4.01 Å)", "Sb1": "1 Pd at 2.70 Å, 4 Sb at 3.07 Å and 5 Ba (1 at 3.65, 2 at 3.80 and 2 at 4.07 Å)", "Sb2": "2 Pd at 2.71 Å (105° apart), 3 Sb (2 at 3.07 and 1 at 3.31 Å) and 4 Ba (2 at 3.64 and 2 at 3.70 Å) [2 more Sb at 3.62 Å]"}, "lowest_mixture_of_other_formulas": [{"formula": "BaPdSb2", "space_group": "Cmcm", "share_of_atoms": 0.533, "formation_energy_eV_per_atom": -0.915, "structure_is_from": "the Materials Project"}, {"formula": "BaSb3", "space_group": "C2/m", "share_of_atoms": 0.267, "formation_energy_eV_per_atom": -0.695, "structure_is_from": "the Materials Project"}, {"formula": "PdSb2", "space_group": "Pa-3", "share_of_atoms": 0.2, "formation_energy_eV_per_atom": -0.353, "structure_is_from": "the Materials Project"}], "energy_above_that_mixture_meV_per_atom": 62}, "structure": {"cell": {"a": 7.613, "b": 10.183, "c": 7.234}, "sites": [["Ba", "4c", 0, 0.2363, 0.25], ["Pd", "4c", 0, 0.6128, 0.25], ["Sb", "4c", 0, 0.8782, 0.25], ["Sb", "8e", 0.2826, 0, 0]], "relaxed_in": "r²SCAN+rVV10", "before_relaxation": {"source": "a calculated one from the Alexandria database", "space_group": "Cmcm", "cell": {"a": 7.678, "b": 10.394, "c": 7.295}, "sites": [["Ba", "4c", 0, 0.2362, 0.25], ["Pd", "4c", 0, 0.6143, 0.25], ["Sb", "4c", 0, 0.8773, 0.25], ["Sb", "8e", 0.2833, 0, 0]]}}, "notes_on_the_results": {"notes": ["The relaxed crystal is itself among the listed phases, one from Alexandria.", "No lower state came from starting with parallel or opposed spins."], "on_the_method": {"known_error": "On compounds with a large volume per atom in our tests, it missed measured formation enthalpies by 0.06 eV per atom and volumes by 1.7% on average. Its competing phases and elements may have used any of our builds. Put on one zero, their energies agreed within 0.13 meV per atom in nine of ten, but about one magnetic run in fifty ended in another state."}}, "run_times": {"relaxation_and_ground_state": ["The learned potential PET-MAD, first guess at the structure, which DFT may not use (10 atoms): 13 s on 4 vCPUs (AMD EPYC).", "r²SCAN+rVV10 single point, 3 runs (10 atoms): from 11 s (128 k-points, light settings) to 12 s (180 k-points, light settings) on 4 vCPUs (AMD EPYC), summing to 35 s.", "r²SCAN+rVV10 single point, 8 runs: from 7 s (10 atoms, 128 k-points, spin-polarised, light settings) to 17 s (20 atoms, 64 k-points, spin-polarised, light settings) on 16 vCPUs (AMD EPYC), summing to 98 s.", "r²SCAN+rVV10 relaxation, 2 runs (10 atoms): 19 s (144 k-points, 7 steps) and 22 s (360 k-points, 6 steps) on 16 vCPUs (AMD EPYC).", "r²SCAN+rVV10 single point with band energies (10 atoms, 150 k-points, bands at 172 k-points): 13 s on 16 vCPUs (AMD EPYC).", "r²SCAN+rVV10 single point with density of states (10 atoms, 64 k-points, 512-point k-mesh for the density of states): 12 s on 16 vCPUs (AMD EPYC).", "r²SCAN+rVV10+SOC single point with density of states (10 atoms, 64 k-points, 512-point k-mesh for the density of states): 33 s on 16 vCPUs (AMD EPYC).", "Together these used 56 vCPU-minutes."]}}